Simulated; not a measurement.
{"material": "amorphous SiO₂/largely crystalline HfO₂ with an oxide layer of C, at 3.6×10¹⁴ cations/cm²", "family": "thinner and thicker dipole layers between amorphous silica and largely crystalline hafnia", "design": {"dopant": "C", "codopant": null, "share": 50, "cations": 4}, "added_cations_1e14_per_cm2": {"C": 3.63}, "method": "Learned potentials made this structure. NEP89 quenched the two films, and PET-MAD relaxed them, and then, with every mass set to 25 u, melted the middle of the stack at 5000 K, held it at 3200 K for 4.5 ps, cooled it to 1400 K in 9 ps and then to 100 K, and relaxed it. r²SCAN at 500 eV (PAW, Γ point, dipole correction) then relaxed it for up to 12 steps, towards 0.12 eV/Å. Atoms tagged 0 stayed where the potentials put them, and those tagged 2 moved as one body. The undoped stacks' and crystalline oxides' values were calculated beforehand in the DFT code, with the same PAW files. A threshold shift is the vacuum step of a blank, which is the same stack with a layer of HfO₂, less this stack's. In trials with C alone, at eight cations a cell, no chain of bonds joined the silica to the hafnia in 12 of 16 cells. The shift of such a cell is that of two separate faces with the oxide between them, and not of a bonded gate stack. About half of the carbon was free CO₂. The blank's layer has as many cations as this one. What HSE06 adds to the blank is taken from a blank with eight. No cell was tested for whether bonds still join the silica to the hafnia.", "check_against_measurements": "At this dose the method failed its check. With La, Al and Y, mean shifts from the blank were 0.165 V off, where predicting no shift gives 0.166, though the three came out in the measured order. From the stack with no layer, which wasn't the check's zero, they were 0.05 V off. The measured values were interpolated or scaled from other doses, and the other elements and quantities are unchecked at this one. No measured shift was compared for C.", "limits": "There is no silicon channel, gate metal or fixed charge, and the layer was put at the interface by hand. The potentials have no explicit long-range electrostatics. PET-MAD's energies favour large dipoles more than r²SCAN's do, so it probably exaggerates differences between layers. The slab's free faces can set its gap. The melt's height is fixed by an assumed volume for each oxide, which the added thickness mostly repeats.", "note": "This is one small glass. Its step scatters from glass to glass by 0.6 to 1.2 V, depending on the layer, so only the mean of many is a prediction. A state's shares are as the DFT code divides it among the atoms, and another division would give other shares.", "zero_of_the_shifts": "The blank only adds HfO₂ to HfO₂, which should shift nothing, yet its vacuum step lies 0.21 ± 0.05 V from that of the stack with no layer, for an unknown cause. So the zero of these shifts is unsure by about that much, and those from the blank were mostly more negative than the measured ones.", "r2SCAN": {"vacuum_step_hafnia_less_silica_eV": -0.623, "slab_gap_eV": 4.299, "highest_filled_state_shares": {"O": 0.96, "Si": 0.0, "Hf": 0.04, "C": 0.0}, "lowest_empty_state_shares": {"O": 0.45, "Si": 0.0, "Hf": 0.52, "C": 0.03}, "threshold_shift_V": -0.04, "largest_force_left_eV_per_angstrom": 0.151, "dopants": {"C": {"effective_coordination_number": 2.25, "oxygen_bond_angstrom": 1.191, "share_of_its_oxygens_on_Si": 0.0, "share_of_its_oxygens_on_Hf": 0.33}}, "Si_O_Si_bridges": 47, "oxygens_on_one_Si": 2, "O_O_bonds": 0}, "structure_from_the_learned_potentials": {"cell_angstrom": [10.5, 10.5, 28.0], "elements": "O O O O O O O O O Si O O Si Si O Si Si Si O O O O O O O Si O O O O O Si O O O O O O O O O O Si Si Si O Si O O O Si O O O Si Si O O Si Si Si O Si O Si Si O O Si O Si Si O Hf O O Hf Hf Hf O O Hf Hf O O O O Hf O O O O Hf Hf Hf Hf Hf O O O O Hf Hf O O O Hf O Hf O O O Hf Hf O O Hf O O Hf O Hf O O O Hf Hf O O O O O O Hf O O O O O O O O O O O O O O O O O O C C C C", "tags": "011011101101010001010010001001110010000111001101111111010001000001001111211122121221111211221111112221122222122211212222221212211111221222121111111111111111", "positions_angstrom": [[2.528, 2.356, 7.566], [2.816, 8.27, 10.901], [9.435, 0.56, 10.412], [9.384, 2.866, 5.294], [2.647, 2.771, 12.056], [0.624, 4.409, 11.55], [9.417, 10.273, 13.013], [5.701, 1.542, 7.952], [4.095, 1.853, 10.066], [1.717, 7.952, 9.739], [9.777, 0.232, 5.563], [0.88, 6.694, 10.329], [1.121, 2.605, 8.34], [9.386, 1.013, 11.986], [4.651, 5.591, 5.024], [5.046, 5.304, 8.178], [5.757, 1.38, 6.339], [9.824, 9.714, 9.589], [10.267, 6.33, 7.379], [8.066, 1.938, 12.338], [6.161, 8.542, 7.681], [0.676, 4.146, 8.184], [4.703, 8.631, 12.651], [8.3, 8.687, 6.012], [2.06, 7.514, 8.164], [2.782, 2.344, 5.948], [3.216, 0.19, 11.995], [6.246, 7.569, 5.238], [6.214, 5.723, 7.146], [9.066, 8.554, 10.389], [0.898, 9.353, 9.677], [10.32, 5.617, 10.86], [2.756, 3.814, 5.26], [6.211, 10.37, 5.864], [6.655, 2.02, 10.261], [10.495, 1.789, 7.499], [9.468, 9.701, 8.018], [2.093, 6.323, 5.855], [4.251, 1.66, 5.726], [5.63, 8.892, 10.186], [1.204, 2.306, 9.912], [7.278, 6.93, 9.675], [6.706, 8.83, 6.184], [8.045, 3.649, 5.88], [3.175, 9.074, 12.297], [5.187, 2.027, 12.446], [3.29, 5.213, 5.842], [7.146, 7.877, 12.125], [0.173, 1.94, 12.273], [4.803, 6.648, 9.044], [3.779, 1.674, 11.654], [5.423, 3.989, 9.04], [6.578, 10.424, 12.022], [9.162, 6.338, 11.749], [1.117, 7.121, 6.893], [6.608, 1.517, 11.788], [1.428, 1.684, 5.299], [7.371, 4.934, 5.052], [9.78, 4.975, 8.145], [1.154, 2.877, 11.432], [6.162, 5.963, 5.541], [6.855, 2.518, 5.904], [9.676, 9.382, 6.447], [8.59, 4.231, 7.32], [10.389, 1.69, 5.867], [5.988, 7.763, 9.09], [3.717, 4.89, 7.373], [0.492, 8.458, 6.202], [5.999, 8.958, 11.77], [9.349, 5.101, 9.668], [5.425, 2.385, 9.284], [8.162, 7.377, 10.976], [3.588, 9.127, 22.976], [1.838, 2.351, 18.873], [10.414, 5.771, 19.228], [10.255, 3.092, 18.535], [1.839, 2.726, 22.546], [1.839, 7.975, 22.544], [8.82, 1.71, 18.886], [7.09, 6.686, 22.912], [3.752, 7.52, 16.177], [3.588, 5.311, 21.445], [5.339, 7.974, 22.544], [0.318, 9.443, 15.661], [7.235, 0.223, 19.266], [7.218, 5.321, 19.324], [7.947, 3.339, 15.994], [0.092, 0.062, 21.445], [8.72, 5.622, 17.243], [0.017, 0.487, 19.395], [0.086, 3.877, 22.969], [5.338, 9.442, 21.156], [4.029, 8.677, 18.031], [5.266, 1.189, 18.802], [3.436, 5.694, 17.208], [9.244, 10.477, 14.965], [7.003, 4.454, 17.554], [6.888, 7.771, 18.217], [0.09, 6.688, 22.912], [3.59, 1.437, 22.918], [1.839, 4.191, 21.154], [7.477, 9.468, 17.522], [1.886, 8.004, 15.465], [8.841, 9.446, 21.152], [1.841, 1.464, 20.964], [8.842, 6.716, 20.958], [8.839, 2.724, 22.539], [0.09, 9.129, 22.97], [0.45, 10.009, 17.696], [7.086, 3.875, 22.965], [5.336, 1.463, 20.958], [7.09, 1.436, 22.909], [8.617, 6.845, 18.885], [0.206, 4.891, 17.48], [5.339, 6.714, 20.96], [1.448, 6.225, 16.386], [5.337, 2.725, 22.539], [8.838, 4.194, 21.151], [8.844, 1.466, 20.956], [0.088, 5.31, 21.444], [1.841, 6.713, 20.961], [7.089, 0.059, 21.443], [1.608, 1.148, 17.41], [3.589, 3.878, 22.972], [0.061, 7.05, 14.165], [7.088, 5.311, 21.444], [3.589, 0.06, 21.45], [9.284, 1.999, 14.86], [5.198, 4.847, 16.908], [3.364, 3.252, 15.177], [2.114, 4.228, 17.945], [2.126, 8.917, 17.388], [1.842, 9.439, 21.152], [8.84, 7.978, 22.54], [9.413, 8.592, 18.136], [3.589, 6.686, 22.916], [0.089, 1.436, 22.916], [5.336, 4.192, 21.15], [4.507, 5.215, 11.839], [7.089, 9.127, 22.969], [3.765, 6.822, 18.723], [3.778, 10.288, 19.308], [2.967, 5.77, 13.481], [10.124, 3.821, 15.755], [2.329, 8.692, 13.62], [6.968, 2.617, 18.432], [7.743, 9.438, 15.54], [9.086, 0.568, 17.192], [4.944, 1.909, 16.206], [3.818, 2.48, 18.852], [8.385, 6.315, 14.455], [5.47, 10.055, 17.437], [9.113, 3.069, 15.546], [9.461, 6.671, 14.298], [3.739, 5.49, 12.66], [4.152, 2.585, 15.694]]}, "structure_after_r2SCAN": {"cell_angstrom": [10.5, 10.5, 28.0], "elements": "O O O O O O O O O Si O O Si Si O Si Si Si O O O O O O O Si O O O O O Si O O O O O O O O O O Si Si Si O Si O O O Si O O O Si Si O O Si Si Si O Si O Si Si O O Si O Si Si O Hf O O Hf Hf Hf O O Hf Hf O O O O Hf O O O O Hf Hf Hf Hf Hf O O O O Hf Hf O O O Hf O Hf O O O Hf Hf O O Hf O O Hf O Hf O O O Hf Hf O O O O O O Hf O O O O O O O O O O O O O O O O O O C C C C", "tags": "011011101101010001010010001001110010000111001101111111010001000001001111211122121221111211221111112221122222122211212222221212211111221222121111111111111111", "positions_angstrom": [[2.528, 2.356, 7.566], [2.856, 8.314, 10.836], [9.46, 0.638, 10.358], [9.384, 2.866, 5.294], [2.692, 2.823, 12.037], [0.686, 4.478, 11.517], [9.482, 10.357, 12.949], [5.701, 1.542, 7.952], [4.119, 1.856, 10.057], [1.719, 7.994, 9.721], [9.777, 0.232, 5.563], [0.854, 6.769, 10.321], [1.121, 2.605, 8.34], [9.419, 1.095, 11.935], [4.651, 5.591, 5.024], [5.046, 5.304, 8.178], [5.757, 1.38, 6.339], [9.838, 9.761, 9.587], [10.267, 6.33, 7.379], [8.091, 1.997, 12.306], [6.161, 8.542, 7.681], [0.676, 4.146, 8.184], [4.716, 8.682, 12.632], [8.3, 8.687, 6.012], [2.06, 7.514, 8.164], [2.782, 2.344, 5.948], [3.224, 0.227, 11.98], [6.246, 7.569, 5.238], [6.214, 5.723, 7.146], [9.078, 8.626, 10.418], [0.914, 9.403, 9.654], [10.327, 5.664, 10.86], [2.756, 3.814, 5.26], [6.211, 10.37, 5.864], [6.679, 2.051, 10.245], [10.495, 1.789, 7.499], [9.468, 9.701, 8.018], [2.093, 6.323, 5.855], [4.251, 1.66, 5.726], [5.65, 8.914, 10.182], [1.251, 2.333, 9.908], [7.319, 6.977, 9.682], [6.706, 8.83, 6.184], [8.045, 3.649, 5.88], [3.192, 9.104, 12.237], [5.209, 2.061, 12.43], [3.29, 5.213, 5.842], [7.167, 7.93, 12.133], [0.198, 2.026, 12.232], [4.834, 6.643, 9.062], [3.802, 1.706, 11.646], [5.421, 3.994, 9.04], [6.602, 10.468, 11.995], [9.171, 6.37, 11.754], [1.117, 7.121, 6.893], [6.634, 1.56, 11.776], [1.428, 1.684, 5.299], [7.371, 4.934, 5.052], [9.78, 4.975, 8.145], [1.202, 2.946, 11.413], [6.162, 5.963, 5.541], [6.855, 2.518, 5.904], [9.676, 9.382, 6.447], [8.59, 4.231, 7.32], [10.389, 1.69, 5.867], [6.01, 7.772, 9.1], [3.717, 4.89, 7.373], [0.492, 8.458, 6.202], [6.021, 9.004, 11.762], [9.366, 5.115, 9.671], [5.44, 2.393, 9.279], [8.193, 7.429, 10.992], [3.715, 9.419, 22.818], [1.937, 2.576, 18.694], [10.542, 6.019, 19.034], [10.366, 3.344, 18.344], [1.966, 3.018, 22.387], [1.967, 8.267, 22.385], [8.939, 1.958, 18.719], [7.218, 6.978, 22.754], [3.941, 7.813, 16.14], [3.715, 5.603, 21.287], [5.466, 8.266, 22.386], [0.498, 9.641, 15.591], [7.364, 0.482, 19.118], [7.341, 5.554, 19.149], [8.126, 3.455, 15.926], [0.22, 0.353, 21.286], [8.838, 5.862, 17.065], [0.161, 0.787, 19.246], [0.214, 4.168, 22.811], [5.465, 9.733, 20.998], [4.215, 8.843, 18.004], [5.378, 1.441, 18.646], [3.582, 5.883, 17.032], [9.378, 10.609, 14.9], [7.135, 4.674, 17.385], [6.969, 8.0, 18.09], [0.217, 6.979, 22.754], [3.718, 1.728, 22.76], [1.967, 4.482, 20.996], [7.576, 9.701, 17.423], [2.075, 8.254, 15.472], [8.969, 9.737, 20.994], [1.969, 1.756, 20.806], [8.97, 7.008, 20.8], [8.966, 3.016, 22.38], [0.217, 9.42, 22.811], [0.591, 10.209, 17.614], [7.214, 4.167, 22.807], [5.463, 1.754, 20.8], [7.218, 1.727, 22.751], [8.74, 7.068, 18.727], [0.321, 5.126, 17.287], [5.466, 7.005, 20.802], [1.569, 6.469, 16.159], [5.465, 3.017, 22.381], [8.966, 4.485, 20.992], [8.972, 1.757, 20.798], [0.216, 5.602, 21.285], [1.969, 7.004, 20.802], [7.217, 0.351, 21.285], [1.733, 1.348, 17.251], [3.716, 4.17, 22.813], [-1.061, 7.33, 14.506], [7.216, 5.602, 21.285], [3.716, 0.352, 21.291], [9.445, 2.136, 14.744], [5.323, 5.025, 16.734], [3.397, 3.257, 15.159], [2.223, 4.456, 17.733], [2.266, 9.098, 17.425], [1.969, 9.731, 20.994], [8.968, 8.269, 22.382], [9.516, 8.833, 18.044], [3.716, 6.977, 22.757], [0.217, 1.728, 22.757], [5.464, 4.484, 20.991], [5.237, 5.38, 12.342], [7.217, 9.418, 22.811], [3.903, 6.93, 18.598], [3.905, 10.541, 19.18], [3.767, 5.858, 14.076], [10.269, 4.0, 15.579], [2.312, 8.674, 13.517], [7.086, 2.867, 18.31], [7.83, 9.634, 15.449], [9.221, 0.766, 17.061], [5.184, 2.1, 16.084], [3.919, 2.713, 18.647], [7.401, 6.219, 14.585], [5.578, 10.271, 17.333], [9.277, 3.213, 15.42], [8.417, 6.78, 14.55], [4.511, 5.625, 13.209], [4.286, 2.689, 15.629]]}, "run_times": ["melt and quench of 2 cells with the learned potential PET-MAD, 64 runs (156 atoms): 2,138 to 4,787 s each on 4 vCPUs (AMD EPYC, Intel Xeon).", "r²SCAN relaxation, 121 runs (156 atoms): 128 to 679 s each on 16 vCPUs (AMD EPYC, Intel Xeon).", "HSE06 single point, 3 runs (156 atoms): 426 to 552 s each on 16 vCPUs (AMD EPYC)."]}